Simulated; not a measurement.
{"formula": "TiF3", "space_group": "Cmmm", "property": "electric field gradients and quadrupole couplings", "method": {"name": "r²SCAN+U (U = 1.4 eV on Ti)", "program": "dft", "known_error": "In our tests on 74 crystals, none a known magnet or with a U, 83 quadrupole couplings lay typically 10% from the measured ones, but small ones can be far off, and in four salts with nearly degenerate d orbitals Fe's Mössbauer splittings were mostly 1.6 to 3 times too large."}, "notes": ["The gradients are for atoms at rest. Vzz is the tensor's principal value of largest size. A coupling is the size of eQVzz/h, for the isotope's tabulated quadrupole moment Q (Stone, IAEA, INDC(NDS)-0833, 2021). A site's number counts its element's sites in the structure's order.", "The gradients are those of the magnetic state, whose order, uneven filling of the orbitals or slight distortion can give a site a gradient or an asymmetry that the structure's symmetry forbids. Where it makes a site's atoms differ, the largest is given. An NQR line leaves out the hyperfine field of that order, which would split it.", "The remaining notes are on the crystal's structure and ground state.", "In our tests on five chlorides and bromides, the gap in r²SCAN with a U was up to 1.5 eV too narrow. We have tested no fluoride, whose gap may be several eV too narrow.", "r²SCAN+U can choose the wrong magnetic order, or give one to a crystal that really has none.", "A U can give moments to a compound with one d electron that really has none, as it does the metal SrVO₃, and VO₂, whose ions really pair.", "With a U, an order of the d orbitals can distort a crystal far more than it really does."], "caution": "The crystal's structure or ground state is in some doubt; see the notes after the results.", "structure": {"cell": {"a": 5.422, "b": 5.707, "c": 3.971}, "sites": [["Ti", "2a", 0, 0, 0], ["F", "2d", 0, 0, 0.5], ["F", "4e", 0.25, 0.25, 0]], "relaxed_in": "r²SCAN+U (U = 1.4 eV on Ti)", "starting_structure": "a calculated one from the Materials Project"}, "values": {"sites": {"Ti": {"Vzz_1e21_V_per_m2": 9.8, "asymmetry": 0.04, "Vzz_axis": "along b", "isotope": "49Ti", "quadrupole_coupling_size_MHz": 58.5, "highest_NQR_line_MHz": 12.5}, "F1": {"Vzz_1e21_V_per_m2": 9.17, "asymmetry": 0.5}, "F2": {"Vzz_1e21_V_per_m2": 8.72, "asymmetry": 0.26}}}, "ground_state": {"method": "r²SCAN+U", "program": "dft", "energy_above_hull_meV_per_atom": 19, "magnetic_order": "antiferromagnetic"}, "notes_on_the_results": {"notes": ["The remaining notes are on the crystal's structure and ground state.", "The crystal's relaxation began in space group Pm-3m with 4 atoms in the primitive cell, and didn't keep that symmetry.", "The crystal lies 19 meV per atom above another structure of this formula, one from the Materials Project in space group C2/c.", "The electrons with a U may settle in several states, and this is the lowest that a search found in this cell."]}, "run_times": {"this_property": ["r²SCAN+U single point with electric field gradients (8 atoms, 300 k-points, spin-polarised): 19 s on 4 vCPUs (AMD EPYC)."]}}